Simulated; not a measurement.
{"series": "On bare wurtzite ZnO(10-10), one Zn atom takes one Me₂amd after another", "what_changes": "their number", "about": "These values are gathered from the members' own records, and the series may have further members that aren't given here. A pair of members is compared in the methods that have both. The methods disagree on it if two put it in opposite orders, each by more than any stated margin, and it's otherwise too close to tell if one is within that margin. Signs are counted likewise. A percentage is null where the mean size is within the margin. Agreement between methods doesn't show that they're right.", "quantities": [{"quantity": "the energy to take up the last ligand from its acid, in eV", "methods_and_checks": ["A model of a step in thermal atomic layer etching. Materials and reagents are varied systematically, so this pair needn't be a known or workable etch. Each value is the energy of its equation's right side less the left, so a large positive one is a very unfavourable step. What isn't in square brackets is a gas. Each gas is the one written molecule, though some would condense or form dimers, as those of Al and Ga do strongly. Plane-wave PAW DFT, with no zero-point terms. Learned potentials proposed the structures, r²SCAN+rVV10 converged them, and any other method is a single point on those. RPBE has no dispersion term, so can put a state that dispersion binds, as it does a large adsorbed molecule, far too high. This sort missed our check against whether acetylacetone etches oxide powders continuously, a little or not at all, which tests only an order. Over 9 cases, the energy of an atom's whole removal from one flat face in r²SCAN+rVV10 put 7 of 20 like pairs (35%) in the measured order, where the mark was 75% and chance gives 50%. So these energies alone don't tell which oxides an acid etches. No other acid was tested. Split afterwards, 4 of 6 pairs of one valence were right, but only 3 of the other 14. The likely reason is that these energies lack the entropy of the gas that is used up, and so favour a metal that takes more ligands. With two or more ligands on the atom, one search alone can miss a far lower form. "], "members": [{"member": "1", "note": "[surface] + H(Me₂amd) → [Zn with 1 Me₂amd, 1 H]. Me₂amd is N,N'-dimethylacetamidinate.", "r²SCAN+rVV10": -2.41, "HSE06-D3(BJ)": -2.35, "rev-vdW-DF2": -2.13, "RPBE": -1.06}, {"member": "2", "note": "[Zn with 1 Me₂amd, 1 H] + H(Me₂amd) → [Zn with 2 Me₂amd, 2 H]. With 2 Me₂amd, the Zn atom has moved 4.1 Å from its site, and is already partly removed. Me₂amd is N,N'-dimethylacetamidinate. By a learned potential, the surface with 2 Me₂amd on its Zn atom and 2 H on its O atoms is metastable by about 0.5 eV. Its own record lists a doubt.", "r²SCAN+rVV10": -1.66, "HSE06-D3(BJ)": -1.65, "rev-vdW-DF2": -1.45, "RPBE": -0.45}], "agreement": {"margin": 0.03, "all methods but RPBE": {"on_each_member's_sign": {"agree": 2, "disagree": 0}, "on_each_pair's_order": {"agree": 1, "disagree": 0}}, "all methods": {"on_each_member's_sign": {"agree": 2, "disagree": 0}, "on_each_pair's_order": {"agree": 1, "disagree": 0}}, "HSE06-D3(BJ) against r²SCAN+rVV10": {"on_each_member's_sign": {"agree": 2, "disagree": 0}, "on_each_pair's_order": {"agree": 1, "disagree": 0}, "mean_difference": 0.035, "mean_absolute_difference_as_percent_of_the_mean_size": 1.7, "mean_absolute_difference_in_changes_between_members_as_percent_of_their_mean_size": 6.7}, "rev-vdW-DF2 against r²SCAN+rVV10": {"on_each_member's_sign": {"agree": 2, "disagree": 0}, "on_each_pair's_order": {"agree": 1, "disagree": 0}, "mean_difference": 0.245, "mean_absolute_difference_as_percent_of_the_mean_size": 12.0, "mean_absolute_difference_in_changes_between_members_as_percent_of_their_mean_size": 9.3}, "RPBE against r²SCAN+rVV10": {"on_each_member's_sign": {"agree": 2, "disagree": 0}, "on_each_pair's_order": {"agree": 1, "disagree": 0}, "mean_difference": 1.28, "mean_absolute_difference_as_percent_of_the_mean_size": 62.9, "mean_absolute_difference_in_changes_between_members_as_percent_of_their_mean_size": 18.7}}}]}